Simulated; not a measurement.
{"formula": "Sc4AsSe3", "space_group": "Cmmm", "property": "plasma frequency and Fermi velocity", "method": {"name": "r²SCAN", "program": "The DFT code and BoltzTraP2 26.3.1", "known_error": "In our tests on 28 metals, its plasma frequencies missed the measured ones by 13% in the median and were mostly too high, most of all in the magnets Fe and FeSn, at 1.7 and 2.6 times the measured."}, "notes": ["BoltzTraP2 interpolated the bands from 4069 irreducible k-points. The sums over the Fermi surface are at 300 K, without spin–orbit coupling. The plasma frequency is Drude's, unscreened. All electrons are taken to have one mean free path λ, which isn't calculated. Correlations that make electrons heavier are left out."], "caution": "The crystal's structure or ground state is in some doubt; see the notes after the results.", "structure": {"cell": {"a": 7.752, "b": 10.948, "c": 3.861}, "sites": [["Sc", "4g", 0.2632, 0, 0], ["Sc", "4j", 0, 0.2581, 0.5], ["As", "2c", 0.5, 0, 0.5], ["Se", "2d", 0, 0, 0.5], ["Se", "4e", 0.25, 0.25, 0]], "relaxed_in": "r²SCAN", "starting_structure": "a calculated one from the Alexandria database"}, "values": {"plasma_frequency_eV": 4.16, "rms_fermi_velocity_1e5_m_per_s": 5.16, "resistivity_times_mean_free_path_1e-16_ohm_m2": 15.6, "lowest_plasma_frequency_eV": 3.89, "highest_plasma_frequency_eV": 4.39, "resistivity_times_mean_free_path_along_best_axis_1e-16_ohm_m2": 14.3, "resistivity_times_mean_free_path_along_worst_axis_1e-16_ohm_m2": 17.6}, "ground_state": {"method": "r²SCAN", "program": "dft", "energy_above_hull_meV_per_atom": 9, "magnetic_order": "none"}, "notes_on_the_results": {"notes": ["The plasma frequency is 4.39 eV along c, 4.20 along b and 3.89 along a, with a root mean square of 4.16. On their own k-mesh, these sums have 0.51 states per eV and atom at the Fermi level.", "The resistivity times λ is 14.3 × 10⁻¹⁶ Ω m² along c, 15.2 along b and 17.6 along a, with a harmonic mean of 15.6.", "The remaining notes are on the crystal's structure and ground state.", "Learned potentials relaxed some other structures of this formula and put them higher, and DFT didn't calculate them, so one may still be lower."]}, "run_times": {"this_property": ["r²SCAN single point with band energies (8 atoms, 250 k-points, bands at 80 k-points): 17 s on 4 vCPUs (AMD EPYC).", "r²SCAN single point with band energies, 9 runs (8 atoms, 250 k-points): from 8 s (bands at 320 k-points) to 39 s (bands at 2,035 k-points) on 16 vCPUs (AMD EPYC), summing to 2.9 min.", "BoltzTraP2, band interpolation and Boltzmann transport, 4 runs (8 atoms, 6 bands): from 3 s (80 irreducible k-points) to 11 s (1,458 irreducible k-points) on 4 vCPUs (Intel Xeon), summing to 23 s.", "BoltzTraP2, band interpolation and Boltzmann transport (8 atoms, 6 bands, 4,069 irreducible k-points): 56 s on 32 vCPUs (AMD EPYC).", "Together these used 79 vCPU-minutes."]}}